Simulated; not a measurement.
{"material": "amorphous C₉₄H₆ at 3.468 g/cm³", "family": "covalent amorphous films", "design": {"base": "C", "second": "H", "second_percent": 6, "third": null, "third_percent": 0, "fourth": null, "fourth_percent": 0, "packing": 103}, "nominal_atomic_percent": {"C": 94.0, "H": 6.0}, "method": "One cell of this glass, which learned potentials quenched from the melt and DFT then relaxed. One cell's values scatter about the glass's. Springs hindered gas molecules from forming while it was hot, and where there is Si they also hinder any O from bonding to C or H. The density is an input. So fast a quench leaves far more dangling bonds than a real film has, and the composition may really crystallise or unmix. VASP then calculated the cells in r²SCAN+rVV10 at one k-point, without spin. A cell counts as relaxed if no force is over 0.15 eV/Å. A learned potential proposes how the ions follow a strain or a field, and directions in which it slides are pinned. That can leave one cell's modulus a fifth too high. The moduli are Voigt's averages, an upper bound. Neighbours are counted within 0.4 Å of the sum of their covalent radii but not across four-membered rings, and their means are over the atoms other than hydrogen. The mean bond length averages each kind of bond's median, and leaves out bonds to hydrogen. The formation energy is from the elements' crystals and molecules, whose runs had their own cutoff and k-meshes, with no correction. The electrons' responses are plain r²SCAN's. The spectrum is of independent electrons on a finer mesh, with the empty bands raised by HSE06's shift. The index is at 633 nm, from ε∞ in a finite field, with that spectrum's dispersion. A defect's absorption can pull a cell's index below √ε∞.", "check_against_measurements": {"summary": "Against measurements on deposited films, at their measured densities, this method's mean error, and its root-mean-square error in a change, were: Young's modulus 15% high and 31% (9 cases, and 4 with no value); index 31% high and 76% (10 cases, and 7 with no value); dielectric constant κ 4% low and 23% (13 cases, and 1 with no value). Over amorphous materials of all sorts, they were 1% high and 2% for 50 bond lengths, and 1% high and 13% for 53 coordination numbers. The index did no better than predicting no change. No formation energy or thermal conductivity was compared.", "properties": {"Young's modulus": {"bar": "missed, with an error in a change of 31%, against a bar of 22% and 143% for predicting no change", "least_change_taken_as_resolved": "37%"}, "dielectric constant κ": {"bar": "missed, with an error in a change of 23%, against a bar of 15% and 40% for predicting no change", "least_change_taken_as_resolved": "27%"}, "mean bond length": {"bar": "missed, with an error in a change of 2.7% among films, against a bar of 2% and 22% for predicting no change", "least_change_taken_as_resolved": "4%"}, "mean coordination number": {"bar": "missed, with an error in a change of 13% (15% among films), against a bar of 10% and 69% for predicting no change", "least_change_taken_as_resolved": "17%"}}, "failed": {"refractive index": "an error in a change of 76%, against a bar of 3.5% and 18% for predicting no change"}}, "atoms_in_the_cell": {"C": 96, "H": 6}, "density_g_per_cm3": 3.468, "youngs_modulus_gpa": 966.53, "mean_coordination": 3.896, "mean_bond_length_angstrom": 1.506, "formation_energy_ev_per_atom": 0.606, "pressure_gpa": 38.739, "bulk_modulus_gpa": 481.75, "shear_modulus_gpa": 414.6, "hse06_gap_between_levels_at_gamma_ev": 0.924, "failures": ["It gave no response to a field. Its ε∞ was very uneven or far too large, as a level in the gap can make it, and is left out."], "structure_from_the_learned_potential": {"cubic_cell_side_angstrom": 8.218, "positions_angstrom": {"C": [[1.157, 6.485, 6.102], [3.632, 4.275, 2.262], [6.775, 4.785, 7.832], [7.233, 3.553, 0.499], [2.667, 1.133, 4.146], [0.39, 0.128, 4.895], [5.81, 7.633, 7.384], [0.679, 5.872, 8.181], [0.31, 1.537, 2.95], [1.783, 5.144, 5.688], [3.351, 4.094, 3.687], [5.566, 5.372, 2.963], [0.96, 2.139, 0.364], [1.232, 4.863, 4.306], [3.638, 5.631, 4.327], [7.56, 6.07, 7.607], [0.939, 0.217, 2.607], [2.468, 4.354, 0.239], [4.69, 0.359, 5.062], [6.152, 6.838, 1.339], [1.827, 2.257, 4.705], [5.275, 6.237, 6.73], [3.841, 6.469, 6.46], [6.708, 2.675, 7.556], [6.765, 3.865, 6.634], [0.897, 6.482, 1.244], [4.132, 3.952, 5.811], [3.054, 6.536, 7.669], [1.163, 4.426, 7.91], [5.363, 2.333, 7.925], [4.896, 1.191, 3.057], [4.439, 1.838, 1.844], [4.995, 6.029, 0.843], [0.473, 1.603, 4.515], [0.261, 0.981, 7.837], [7.298, 5.812, 4.917], [3.737, 7.956, 5.93], [3.868, 7.028, 0.524], [1.541, 6.209, 3.53], [7.728, 2.245, 5.442], [8.022, 4.573, 4.608], [7.017, 3.291, 2.051], [3.776, 0.668, 7.111], [3.298, 7.628, 2.824], [7.701, 0.118, 0.573], [4.572, 1.869, 6.757], [1.998, 3.63, 3.971], [4.632, 0.045, 8.187], [7.321, 7.924, 5.5], [0.507, 7.745, 1.427], [3.263, 6.627, 1.846], [2.451, 1.141, 7.382], [7.39, 6.81, 3.606], [5.678, 3.341, 4.321], [1.198, 3.931, 6.472], [1.625, 6.812, 7.461], [2.335, 4.502, 1.658], [6.683, 0.867, 1.311], [4.678, 7.99, 2.901], [6.603, 7.911, 4.124], [0.539, 7.376, 3.644], [8.029, 3.674, 5.817], [1.412, 7.915, 5.749], [6.339, 1.222, 3.553], [7.157, 1.728, 2.416], [4.71, 3.545, 0.299], [4.034, 1.55, 4.213], [2.798, 6.845, 4.005], [6.358, 2.092, 4.765], [2.614, 8.034, 5.011], [3.526, 2.959, 6.64], [0.422, 3.353, 0.345], [6.872, 7.208, 0.096], [3.305, 3.28, 8.081], [4.22, 3.156, 4.462], [4.362, 5.553, 2.064], [2.428, 1.967, 0.418], [5.346, 5.089, 7.995], [2.149, 2.547, 6.21], [5.232, 7.51, 4.115], [6.766, 6.107, 2.446], [5.328, 1.201, 0.744], [4.668, 3.342, 1.816], [5.555, 1.271, 5.759], [2.405, 0.61, 2.685], [5.858, 5.622, 5.407], [7.866, 6.516, 6.087], [1.391, 0.153, 7.22], [6.534, 0.466, 6.484], [1.929, 5.905, 2.049], [5.672, 4.189, 5.631], [2.989, 1.508, 1.665], [7.475, 1.563, 6.909], [5.824, 3.829, 2.799], [3.312, 5.272, 5.675], [5.059, 6.003, 4.25]], "H": [[1.624, 3.764, 2.045], [0.961, 2.303, 2.559], [3.006, 5.365, 8.006], [7.604, 4.054, 3.791], [7.95, 3.69, 2.422], [7.499, 5.411, 2.049]]}}, "structure_relaxed_by_dft": {"cubic_cell_side_angstrom": 8.218, "positions_angstrom": {"C": [[1.152, 6.48, 6.111], [3.652, 4.289, 2.254], [6.766, 4.787, 7.835], [7.222, 3.556, 0.493], [2.668, 1.13, 4.134], [0.401, 0.127, 4.892], [5.803, 7.642, 7.374], [0.671, 5.876, 8.18], [0.313, 1.527, 2.937], [1.78, 5.149, 5.687], [3.378, 4.139, 3.681], [5.576, 5.374, 2.973], [0.953, 2.141, 0.355], [1.24, 4.889, 4.328], [3.633, 5.611, 4.319], [7.542, 6.086, 7.619], [0.947, 0.211, 2.599], [2.378, 4.237, 0.344], [4.691, 0.383, 5.041], [6.116, 6.835, 1.354], [1.831, 2.25, 4.715], [5.268, 6.233, 6.724], [3.847, 6.489, 6.434], [6.704, 2.683, 7.543], [6.768, 3.874, 6.629], [0.882, 6.478, 1.247], [4.139, 3.966, 5.808], [3.061, 6.485, 7.664], [1.129, 4.432, 7.916], [5.356, 2.353, 7.908], [4.911, 1.194, 3.036], [4.44, 1.849, 1.83], [4.984, 6.026, 0.84], [0.478, 1.605, 4.507], [0.253, 0.977, 7.846], [7.295, 5.82, 4.913], [3.745, 7.954, 5.914], [3.886, 7.034, 0.515], [1.545, 6.208, 3.53], [7.736, 2.247, 5.442], [8.027, 4.582, 4.605], [7.036, 3.307, 2.052], [3.773, 0.67, 7.088], [3.308, 7.617, 2.83], [7.686, 0.119, 0.585], [4.568, 1.878, 6.742], [1.965, 3.63, 3.882], [4.624, 0.054, 8.171], [7.329, 7.926, 5.5], [0.487, 7.733, 1.433], [3.273, 6.636, 1.84], [2.44, 1.153, 7.352], [7.394, 6.803, 3.608], [5.685, 3.347, 4.312], [1.198, 3.931, 6.473], [1.619, 6.815, 7.464], [2.405, 4.567, 1.613], [6.698, 0.97, 1.258], [4.716, 7.978, 2.863], [6.611, 7.911, 4.125], [0.547, 7.37, 3.641], [8.029, 3.68, 5.812], [1.42, 7.901, 5.75], [6.351, 1.227, 3.539], [7.169, 1.765, 2.401], [4.705, 3.573, 0.28], [4.041, 1.546, 4.198], [2.803, 6.848, 3.996], [6.371, 2.098, 4.757], [2.62, 8.028, 5.0], [3.522, 2.973, 6.633], [0.401, 3.354, 0.33], [6.845, 7.226, 0.114], [3.291, 3.254, 8.091], [4.224, 3.159, 4.449], [4.378, 5.563, 2.072], [2.439, 1.967, 0.383], [5.337, 5.084, 7.988], [2.148, 2.555, 6.207], [5.239, 7.512, 4.107], [6.77, 6.101, 2.449], [5.34, 1.232, 0.716], [4.68, 3.356, 1.807], [5.558, 1.281, 5.746], [2.419, 0.606, 2.679], [5.861, 5.626, 5.406], [7.854, 6.527, 6.093], [1.384, 0.15, 7.215], [6.532, 0.47, 6.476], [1.923, 5.903, 2.042], [5.674, 4.195, 5.621], [3.017, 1.477, 1.634], [7.47, 1.563, 6.905], [5.839, 3.837, 2.805], [3.314, 5.284, 5.675], [5.063, 6.01, 4.251]], "H": [[1.631, 3.408, 2.877], [0.954, 2.241, 2.473], [3.068, 5.425, 7.897], [7.604, 4.078, 3.778], [7.976, 3.725, 2.399], [7.498, 5.41, 2.029]]}}, "run_times": ["melt and quenches on learned NEPs in LAMMPS, and an anneal on PET-MAD-S 1.6, 6 runs (102 to 103 atoms): 6,676 to 6,849 s each on 4 vCPUs (AMD EPYC).", "r²SCAN+rVV10 relaxation in VASP, 6 runs (102 to 103 atoms): 211 to 1,366 s each on 16 vCPUs (AMD EPYC).", "r²SCAN response to a field in VASP, 3 runs (102 to 103 atoms): 520 to 648 s each on 16 vCPUs (AMD EPYC).", "r²SCAN+rVV10 force constants in VASP, with no result: 326 s on 16 vCPUs (AMD EPYC).", "r²SCAN+rVV10 elastic constants in VASP, 6 runs (102 to 103 atoms): 492 to 1,819 s each on 16 vCPUs (AMD EPYC).", "HSE06 levels in VASP, 4 runs (102 to 103 atoms): 54 to 371 s each on 16 vCPUs (AMD EPYC, Intel Xeon).", "r²SCAN optical spectrum in VASP, 4 runs (102 to 103 atoms): 167 to 270 s each on 16 vCPUs (AMD EPYC, Intel Xeon).", "r²SCAN+rVV10 force constants in VASP, 2 runs (102 to 103 atoms): 389 to 464 s each on 16 vCPUs (AMD EPYC, Intel Xeon).", "r²SCAN response to a field in VASP, with no result: 39 s on 16 vCPUs (AMD EPYC)."]}